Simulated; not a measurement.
{"film": "amorphous sp²-bonded BN", "guest": "Re", "method": "Plane-wave PAW DFT in our DFT code, at Γ, in fixed periodic cells with one added atom of the guest. Many starts were proposed by a learned potential, and r²SCAN found every structure here, with a cutoff of 330 eV, coarse grids and a held total spin. Energies are single points at those structures, with a free spin and the program's search for lower electronic states, in r²SCAN, r²SCAN+rVV10 and PBEsol at 570 eV, and in HSE06 and DD-PBE0 at 510 eV. (The cutoffs are smooth, and the program's warnings quote their upper ends, 10% higher.) Another method may prefer another site, spin or path than r²SCAN's. DD-PBE0 is PBE0 with 1/ε∞ of exact exchange, here 0.27. A full shell with a wide gap was tested for a magnetic state only in r²SCAN. There is no spin–orbit coupling, and no thermal or zero-point term. A cell's highest filled and lowest empty Kohn–Sham levels are given where they lie at the guest, shifted for its images, which can put them outside the gap.", "cells": "The film is modelled by 5 periodic cells, with no surface, which were chosen from 12 for a low energy and a wide gap. Each was built from chosen groups, with no dangling bond, by Wooten, Winer and Weaire's bond switching on our own rough springs, at a chosen 2.1 g/cm³, so its chemistry is assumed, and a deposited film has more defects. The learned potential PET-MAD-S 1.6 then relaxed each, with or without a brief anneal, and kept whichever of 20 or more local disturbances lowered it, and r²SCAN+rVV10 relaxed it to zero stress. This record uses 3 of them.", "check_against_measurements": "We found no measured energy of solution or charge level to check these against. Ten ions' bonds in silica, two silicate glasses and As₂Se₃ were a mean of 3.7% from those in X-ray absorption, and mostly too long, which missed our mark of 3%. The measured ions have compensating charges nearby, which these lack, and six are in a glass of another composition.", "known_errors": "Cells scatter by a median 0.14 eV, and in 10 trials another seed's first search moved the stablest energy by a mean of 0.15 eV (each about 6% of a typical one), and at worst by 0.65 eV. In cells four times as large, 9 energies at charge +1 moved by a mean of 0.02 eV (about 1%), 16 at +2 by 0.10 eV (2%), and 10 at higher charges by 0.25 eV (5%), and at worst by 0.53 eV. About a tenth of charged sites have a potential that is centred away from the guest, and can be further off. VASP's r²SCAN, at the same structures, differed from 21 energies of solution by a mean of 0.04 eV (1.5%). A search twice as hard found a site over 0.1 eV lower for 16 of 81 charges, and ended that much higher for 3. Real films have rarer and deeper sites, and other defects, than a few small cells do, and their density may differ.", "film_alone": {"atoms_in_a_cell": {"B": 66, "N": 66}, "density_g_per_cm3": 2.14, "r²SCAN_permittivity_at_Γ_as_a_median_of_three_cells": {"static": 5.74, "optical": 3.69}, "gap_at_Γ_eV": {"r²SCAN": 2.53, "r²SCAN+rVV10": 2.5, "PBEsol": 1.99, "HSE06": 3.39, "DD-PBE0": 4.33}, "flaws_summed_over_these_cells": {"B with 4 bonds": 2}}, "definitions": "An energy of solution is that of moving one atom from its own crystal (hcp Re, relaxed in each semilocal method on a dense mesh), or from the vacuum, to the lowest site found in a cell. Any electrons go to or from the middle of that method's gap. A real contact sets another Fermi level, and each eV higher adds the charge × 1 eV, so a negative energy needn't mean that the metal dissolves. A charge is the whole cell's, and needn't be the guest's oxidation state. Its images are corrected by Kumagai and Oba's scheme. Charges from 0 to +3 were tried. A learned potential relaxed over 100 starts in a cell, in its voids and its bonds, and at each charge r²SCAN relaxed the lowest few and some others. In cell 1 r²SCAN also started from low sites found there for Os. The guest replaces no atom, so a slow reaction with the film could end lower. A charge has values only if r²SCAN leaves no loose electron, hole or spin in the film in at least half of the cells, though the film's own bonds may take up or give a pair of electrons. A level under 0 or over the gap lies in a band. Two of the film's atoms count as bonded up to 0.33 Å over their covalent radii's sum, unless both are Si, Ge, B or P and they share two or more N, O or C neighbours. A bond is listed as broken or made only if their distance also changes by over 0.5 Å, and a metal's contacts with metals, Si or Ge aren't listed.", "stablest_charge_at_mid-gap": {"r²SCAN": "0", "r²SCAN+rVV10": "0", "PBEsol": "0", "HSE06": "0", "DD-PBE0": "0"}, "its_mean_energy_of_solution_eV": {"from_its_crystal": {"r²SCAN+rVV10": 1.58, "PBEsol": 1.4}, "from_the_free_atom": {"r²SCAN": -5.9, "r²SCAN+rVV10": -6.38, "PBEsol": -7.39, "HSE06": -5.42, "DD-PBE0": -5.35}}, "references'_moments_μB": {"the_free_atom": 5.0}, "mean_charge_levels_over_the_valence_edge_eV": {"r²SCAN": {"+2/+1": 0.04, "+1/0": 0.98}, "r²SCAN+rVV10": {"+3/+2": -0.82, "+2/+1": 0.02, "+1/0": 0.99}, "PBEsol": {"+3/+2": -0.77, "+2/+1": -0.33, "+1/0": 0.72}, "HSE06": {"+3/+2": -0.42, "+2/+1": 0.71, "+1/0": 1.58}, "DD-PBE0": {"+3/+2": 0.02, "+2/+1": 1.22, "+1/0": 2.07}}, "methods_agree_on": {"the_stablest_charge": true, "the_sign_from_its_crystal": true, "the_sign_from_the_free_atom": true}, "by_charge": {"0": {"mean_from_its_crystal_eV": {"r²SCAN+rVV10": 1.58, "PBEsol": 1.4}, "mean_from_the_free_atom_eV": {"r²SCAN": -5.9, "r²SCAN+rVV10": -6.38, "PBEsol": -7.39, "HSE06": -5.42, "DD-PBE0": -5.35}, "r²SCAN_lowest_sites": {"cell 1": {"film's_bonds_changed": {"broken": {"B–N": 9}, "made": {"B–N": 11}}, "neighbours_Å": "N 2.12, N 2.16, N 2.17, B 2.17, B 2.22, N 2.26, B 2.37, N 2.50", "guest's_Bader_charge_e": 1.1, "cell's_moment_μB": 1.0, "guest's_Hirshfeld_moment_μB": 0.75, "highest_filled_level": {"over_the_film's_valence_edge_eV": 0.19, "share_on_the_guest": 0.33}, "lowest_empty_level": {"over_the_film's_valence_edge_eV": 1.46, "share_on_the_guest": 0.52}, "atoms_within_3.6_Å_of_the_guest_xyz": "N 1.40 -1.42 -0.70; N -0.43 0.91 -1.92; N -2.00 0.45 0.70; B 1.73 -1.08 0.73; B 1.25 1.28 1.32; N 0.62 -1.44 1.62; B 1.84 1.35 -0.64; N -0.90 -2.12 -0.97; B -0.53 -1.29 2.19; B -1.54 1.95 0.92; B 0.50 -2.60 -1.01; B 2.11 -0.86 -1.81; B 0.12 2.24 -2.00; N 2.55 0.48 -1.67; N 1.25 2.58 -1.22; B -2.91 1.28 -0.10; B -2.67 -0.48 1.68; B -1.37 0.49 -2.87; N 2.60 1.77 0.70; N 3.08 -0.66 1.14; N 1.15 1.58 2.77; N -1.83 -1.12 2.71; N -1.11 2.58 2.10; N -2.38 2.58 -0.10; B -1.84 -2.02 -2.23; N -2.29 -0.61 -2.68"}, "cell 2": {"from_its_crystal_eV": 2.21, "film's_bonds_changed": {"broken": {"B–N": 4}, "made": {"B–N": 3}}, "neighbours_Å": "N 2.04, B 2.08, B 2.16, N 2.17, N 2.18, B 2.19, N 2.19, N 2.23, B 2.31", "guest's_Bader_charge_e": 1.1, "cell's_moment_μB": 1.0, "guest's_Hirshfeld_moment_μB": 0.75, "highest_filled_level": {"over_the_film's_valence_edge_eV": 1.54, "share_on_the_guest": 0.34}, "atoms_within_3.6_Å_of_the_guest_xyz": "N 0.68 -1.50 -1.21; B -1.16 -0.99 1.42; B -0.56 -1.99 -0.64; N -1.71 -0.85 -1.03; N 1.48 -0.43 1.55; B -0.07 2.18 -0.07; N 1.03 1.72 -0.87; N 0.00 1.66 1.49; B 1.34 1.05 1.57; B 1.87 -2.04 -0.76; B -2.81 -0.79 -0.07; N -0.54 -1.18 2.71; B 0.93 -1.27 2.63; B 2.88 -0.62 1.03; B -2.17 -0.19 -2.25; N -2.59 -1.25 1.26; B 2.10 2.35 -0.19; N 2.54 1.74 1.08; N 3.03 -1.24 -0.23; B -1.05 2.13 2.34; N -0.53 -3.44 -0.17; N -0.79 3.43 -0.13"}, "cell 3": {"from_its_crystal_eV": 2.91, "film's_bonds_changed": {"broken": {"B–N": 3}, "made": {"B–N": 4}}, "neighbours_Å": "N 1.99, N 2.12, B 2.17, N 2.20, B 2.23, N 2.27, B 2.29", "guest's_Bader_charge_e": 0.9, "cell's_moment_μB": 1.0, "guest's_Hirshfeld_moment_μB": 0.73, "highest_filled_level": {"over_the_film's_valence_edge_eV": 0.85, "share_on_the_guest": 0.43}, "lowest_empty_level": {"over_the_film's_valence_edge_eV": 2.13, "share_on_the_guest": 0.41}, "atoms_within_3.6_Å_of_the_guest_xyz": "N 1.58 -0.13 1.20; N 0.22 -2.10 -0.21; B 0.59 1.71 -1.20; N -0.05 2.19 0.12; B -1.36 1.69 0.51; N -2.03 0.84 -0.57; B -0.53 -1.63 -1.51; B 1.60 1.29 1.62; B -1.53 1.04 -1.99; N -0.94 -1.89 1.96; B -0.29 -2.72 0.95; N -0.42 1.93 -2.29; B -3.08 -0.17 -0.21; B 1.22 -2.56 -1.25; N 1.99 2.16 -1.45; N 0.61 -2.11 -2.43; B 2.52 -0.72 2.07; B -2.39 -1.90 1.56; N -1.97 -2.15 -1.84; N 2.49 2.24 1.02; N -3.24 -0.81 1.10; N 1.07 1.64 2.96; N -2.12 2.50 1.49"}}}, "+1": {"mean_from_its_crystal_eV": {"r²SCAN+rVV10": 1.83, "PBEsol": 1.68}, "mean_from_the_free_atom_eV": {"r²SCAN": -5.62, "r²SCAN+rVV10": -6.13, "PBEsol": -7.11, "HSE06": -5.3, "DD-PBE0": -5.25}, "r²SCAN_lowest_sites": {"cell 1": {"charge_correction_in_that_eV": 0.26, "film's_bonds_changed": {"broken": {"B–N": 9}, "made": {"B–N": 11}}, "neighbours_Å": "N 2.10, N 2.11, N 2.13, B 2.21, N 2.24, B 2.29, N 2.40, B 2.75", "guest's_Bader_charge_e": 1.34, "cell's_moment_μB": 2.0, "guest's_Hirshfeld_moment_μB": 1.43, "highest_filled_level": {"over_the_film's_valence_edge_eV": -0.67, "share_on_the_guest": 0.26}, "lowest_empty_level": {"over_the_film's_valence_edge_eV": 0.51, "share_on_the_guest": 0.48}, "atoms_within_3.6_Å_of_the_guest_xyz": "N -0.32 0.93 -1.86; N 1.46 -1.39 -0.63; N -1.93 0.44 0.77; B 1.77 -1.04 0.79; N 0.63 -1.37 1.66; B 1.29 1.32 1.35; N -0.83 -2.07 -0.89; B -1.47 1.97 0.99; B -0.48 -1.30 2.32; B 2.17 1.55 -0.69; B 0.56 -2.57 -0.96; B 2.19 -0.83 -1.73; B 0.25 2.26 -1.97; B -2.85 1.29 -0.03; N 2.66 0.51 -1.60; B -1.28 0.52 -2.83; B -2.61 -0.48 1.76; N 1.41 2.63 -1.22; N 2.68 1.81 0.72; N 3.12 -0.63 1.21; B -1.78 -1.99 -2.16; N 1.23 1.60 2.79; N -2.32 2.59 -0.02; N -2.21 -0.56 -2.62; N -1.77 -1.11 2.79; N -1.04 2.60 2.16; B -1.81 -3.09 -0.37"}, "cell 2": {"from_its_crystal_eV": 1.86, "charge_correction_in_that_eV": 0.15, "film's_bonds_changed": {"broken": {"B–N": 4}, "made": {"B–N": 3}}, "neighbours_Å": "N 2.02, N 2.03, N 2.11, B 2.13, B 2.16, N 2.20, N 2.25, B 2.40", "guest's_Bader_charge_e": 1.22, "cell's_moment_μB": 0, "highest_filled_level": {"over_the_film's_valence_edge_eV": 0.52, "share_on_the_guest": 0.47}, "lowest_empty_level": {"over_the_film's_valence_edge_eV": 1.65, "share_on_the_guest": 0.35}, "atoms_within_3.6_Å_of_the_guest_xyz": "N 1.12 1.56 -0.62; N 0.68 -1.49 -1.20; N -1.64 -0.93 -0.94; B -1.14 -0.92 1.54; B -0.03 2.15 0.10; N 1.48 -0.43 1.57; N -0.01 1.61 1.58; B -0.55 -2.07 -0.76; B 1.36 1.04 1.69; B 1.89 -2.04 -0.72; B -2.76 -0.84 0.02; B -2.14 -0.22 -2.17; N -0.50 -1.11 2.81; B 0.96 -1.25 2.70; N -2.54 -1.27 1.36; B 2.89 -0.63 1.08; B 2.15 2.33 -0.01; N 3.04 -1.24 -0.19; N 2.54 1.80 1.31; B -1.05 2.12 2.43; N -0.69 3.41 -0.05; N -0.51 -3.46 -0.20"}, "cell 3": {"charge_correction_in_that_eV": 0.17, "film's_bonds_changed": {"broken": {"B–N": 3}, "made": {"B–N": 6}}, "neighbours_Å": "N 1.96, N 2.09, B 2.24, B 2.27, B 2.34, N 2.38, N 2.43", "guest's_Bader_charge_e": 0.95, "cell's_moment_μB": 2.0, "guest's_Hirshfeld_moment_μB": 1.62, "highest_filled_level": {"over_the_film's_valence_edge_eV": 0.02, "share_on_the_guest": 0.36}, "lowest_empty_level": {"over_the_film's_valence_edge_eV": 1.56, "share_on_the_guest": 0.5}}}}, "+2": {"mean_from_its_crystal_eV": {"r²SCAN+rVV10": 3.07, "PBEsol": 3.01}, "mean_from_the_free_atom_eV": {"r²SCAN": -4.4, "r²SCAN+rVV10": -4.89, "PBEsol": -5.78, "HSE06": -4.31, "DD-PBE0": -4.3}, "r²SCAN_lowest_sites": {"cell 1": {"charge_correction_in_that_eV": 1.07, "film's_bonds_changed": {"broken": {"B–N": 9}, "made": {"B–N": 11}}, "neighbours_Å": "N 2.07, N 2.07, N 2.13, N 2.24, N 2.27, B 2.34, B 2.51, B 2.89", "guest's_Bader_charge_e": 1.59, "cell's_moment_μB": 3.0, "guest's_Hirshfeld_moment_μB": 2.02, "lowest_empty_level": {"over_the_film's_valence_edge_eV": -0.58, "share_on_the_guest": 0.39}}, "cell 2": {"from_its_crystal_eV": 2.61, "charge_correction_in_that_eV": 0.92, "film's_bonds_changed": {"broken": {"B–N": 4}, "made": {"B–N": 3}}, "neighbours_Å": "N 1.95, N 1.98, N 2.14, N 2.17, B 2.21, N 2.31, B 2.37", "guest's_Bader_charge_e": 1.43, "cell's_moment_μB": 1.0, "guest's_Hirshfeld_moment_μB": 0.71, "highest_filled_level": {"over_the_film's_valence_edge_eV": -0.65, "share_on_the_guest": 0.44}, "lowest_empty_level": {"over_the_film's_valence_edge_eV": 0.64, "share_on_the_guest": 0.46}, "atoms_within_3.6_Å_of_the_guest_xyz": "N 0.56 -1.52 -1.09; N 0.86 1.68 -0.59; N -1.72 -0.88 -0.91; N 1.38 -0.40 1.62; B -1.27 -0.82 1.61; B -0.18 2.27 0.24; N -0.17 1.64 1.62; B 1.22 1.06 1.73; B -0.71 -2.12 -0.83; B 1.79 -2.08 -0.60; B -2.88 -0.82 0.02; B 2.79 -0.61 1.15; N -0.62 -1.04 2.85; B 1.98 2.38 0.04; B -2.25 -0.17 -2.14; B 0.84 -1.22 2.75; N 2.92 -1.26 -0.11; N -2.64 -1.15 1.40; N 2.39 1.81 1.32; B -1.20 2.17 2.50; N -0.67 -3.45 -0.23; N -0.88 3.48 0.05"}, "cell 3": {"from_its_crystal_eV": 4.1, "charge_correction_in_that_eV": 0.95, "film's_bonds_changed": {"broken": {"B–N": 3}, "made": {"B–N": 4}}, "neighbours_Å": "N 1.93, N 2.16, N 2.19, B 2.20, N 2.30, N 2.58", "guest's_Bader_charge_e": 1.28, "cell's_moment_μB": 3.0, "guest's_Hirshfeld_moment_μB": 2.14, "highest_filled_level": {"over_the_film's_valence_edge_eV": -0.89, "share_on_the_guest": 0.34}, "lowest_empty_level": {"over_the_film's_valence_edge_eV": 0.51, "share_on_the_guest": 0.55}, "atoms_within_3.6_Å_of_the_guest_xyz": "N 1.64 -0.13 1.01; N 0.02 -2.06 -0.64; N -0.09 2.19 -0.13; B -1.41 1.67 0.25; N -2.00 0.74 -0.85; B 0.54 2.01 -1.45; B 1.68 1.31 1.44; N -0.95 -1.80 1.59; B -0.39 -2.71 0.59; B -1.54 1.00 -2.26; B -0.64 -2.13 -2.03; B 1.18 -2.42 -1.54; B -3.11 -0.22 -0.54; N -0.42 1.89 -2.53; B 2.55 -0.74 1.91; B -2.44 -1.89 1.25; N 1.09 1.65 2.75; N 2.45 2.29 0.79; N 1.93 2.32 -1.67; N -3.30 -0.83 0.78; N -2.15 2.48 1.22; N 0.55 -2.10 -2.79"}}}, "+3": {"mean_from_its_crystal_eV": {"r²SCAN": 5.2, "r²SCAN+rVV10": 5.14, "PBEsol": 4.78}, "mean_from_the_free_atom_eV": {"r²SCAN": -2.3, "r²SCAN+rVV10": -2.82, "PBEsol": -4.01, "HSE06": -2.2, "DD-PBE0": -2.15}, "r²SCAN_lowest_sites": {"cell 1": {"charge_correction_in_that_eV": 2.02, "film's_bonds_changed": {"broken": {"B–N": 9}, "made": {"B–N": 11}}, "neighbours_Å": "N 2.07, N 2.08, N 2.13, N 2.24, N 2.27, B 2.34, B 2.51, B 2.89", "guest's_Bader_charge_e": 1.6, "cell's_moment_μB": 2.0, "guest's_Hirshfeld_moment_μB": 2.03}, "cell 2": {"from_its_crystal_eV": 4.49, "charge_correction_in_that_eV": 2.19, "film's_bonds_changed": {"broken": {"B–N": 4}, "made": {"B–N": 4}}, "guest's_Bader_charge_e": 1.61, "cell's_moment_μB": 0, "lowest_empty_level": {"over_the_film's_valence_edge_eV": -0.76, "share_on_the_guest": 0.47}, "atoms_within_3.6_Å_of_the_guest_xyz": "N 0.74 1.66 -0.49; N 0.58 -1.54 -0.96; N -1.68 -0.92 -0.89; N 1.32 -0.42 1.63; B -1.36 -0.80 1.63; B -0.22 2.33 0.41; N -0.23 1.63 1.71; B 1.16 1.05 1.81; B -0.72 -2.15 -0.81; B 1.82 -2.13 -0.50; B 1.91 2.39 0.13; B -2.24 -0.12 -2.10; B 2.77 -0.63 1.21; N -0.69 -1.02 2.86; B 0.76 -1.23 2.79; B -2.97 -1.09 -0.08; N 2.94 -1.31 -0.03; N -2.69 -1.18 1.38; N 2.32 1.82 1.40; N -0.69 -3.47 -0.21"}, "cell 3": {"charge_correction_in_that_eV": 2.09, "film's_bonds_changed": {"broken": {"B–N": 3}, "made": {"B–N": 6}}, "neighbours_Å": "N 1.85, N 2.12, B 2.24, N 2.28, B 2.33, N 2.46", "guest's_Bader_charge_e": 1.32, "cell's_moment_μB": 2.0, "guest's_Hirshfeld_moment_μB": 1.81, "lowest_empty_level": {"over_the_film's_valence_edge_eV": -1.21, "share_on_the_guest": 0.36}}}}}, "doubts": ["Some of these results are doubtful; see the notes after them."], "notes_on_the_results": {"doubts": ["No lower charge than the stablest was tried.", "At charge 0 in cell 2, a site that was lower only by the film's own settling was passed over.", "At charge 0 in cell 3, a site that was lower only by the film's own settling was passed over.", "At charge 0 in cell 3, the film ends 1.78 eV lower in r²SCAN once the guest is taken out again, and that gain isn't counted.", "At charge +1 in cell 3, a site that was lower only by the film's own settling was passed over.", "At charge +1 in cell 3, the film ends 1.78 eV lower in r²SCAN once the guest is taken out again, and that gain isn't counted.", "At charge +2 in cell 3, the film ends 1.78 eV lower in r²SCAN once the guest is taken out again, and that gain isn't counted.", "At charge +3 in cell 1, in r²SCAN, r²SCAN+rVV10, PBEsol, HSE06 and DD-PBE0, a hole lies in the film, or in a new bond between its anions.", "At charge +3 in cell 3, the film ends 1.78 eV lower in r²SCAN once the guest is taken out again, and that gain isn't counted."]}, "run_times": ["the guest's starting places, by geometry alone, 3 runs: 13 to 15 s each on 4 vCPUs (AMD EPYC 9755).", "relaxations with a learned potential, and not DFT, 24 runs (133 atoms): 6 to 28 s each on one shared H100.", "relaxations at each charge, in r²SCAN at the searches' cutoff, in our DFT code, 3 runs (133 atoms): 269 to 371 s each on one H100.", "relaxations at each charge, in r²SCAN at the searches' cutoff, in our DFT code, 6 runs (133 atoms): 508 to 2,437 s each on 4 vCPUs (AMD EPYC 9755).", "relaxations of the film with the guest taken out, in r²SCAN at the searches' cutoff, in our DFT code, 12 runs (132 atoms): 103 to 1,032 s each on 4 vCPUs (AMD EPYC 9755).", "single points in r²SCAN, with the search for lower states, in our DFT code, 12 runs (132 atoms): 36 to 217 s each on 8 vCPUs (AMD EPYC 9755).", "single points in r²SCAN, then r²SCAN+rVV10, then PBEsol, with the search for lower states, in our DFT code, 15 runs (132 to 133 atoms): 33 to 549 s each on 8 vCPUs (AMD EPYC, AMD EPYC 9755).", "single points in HSE06, then DD-PBE0, with the search for lower states, in our DFT code, 3 runs (132 atoms): 12 to 15 s each on one H200.", "single points in HSE06, then DD-PBE0, with the search for lower states, in our DFT code, 12 runs (133 atoms): 23 to 63 s each on one H100.", "the free atom in r²SCAN, in our DFT code (1 atoms): 25 s on 8 vCPUs (AMD EPYC).", "the free atom in r²SCAN+rVV10, in our DFT code (1 atoms): 38 s on 8 vCPUs (AMD EPYC).", "the free atom in PBEsol, in our DFT code (1 atoms): 18 s on 8 vCPUs (AMD EPYC).", "the free atom in HSE06, in our DFT code (1 atoms): 29 s on 8 vCPUs (AMD EPYC).", "the free atom in DD-PBE0, in our DFT code (1 atoms): 44 s on 8 vCPUs (AMD EPYC 9755).", "the guest's own crystal, relaxed in r²SCAN, in our DFT code (2 atoms): 18 s on 8 vCPUs (AMD EPYC).", "the guest's own crystal, relaxed in r²SCAN+rVV10, in our DFT code (2 atoms): 19 s on 8 vCPUs (AMD EPYC).", "the guest's own crystal, relaxed in PBEsol, in our DFT code (2 atoms): 13 s on 8 vCPUs (AMD EPYC)."]}